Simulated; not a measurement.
{"formula": "LiLa2WO6", "space_group": "P2_1/c", "property": "orbital make-up of the electronic states", "method": {"name": "r²SCAN+U (U = 3 eV on W), with Löwdin's projections of the states", "program": "our DFT code", "known_error": "In our tests on eleven compounds of Cr to Ni, VASP's U, which acts on other orbitals than our DFT code's, gave the d states 1 to 9 points more of the valence edge, in one made the lowest empty state another band's, and moved the d states' centre up by up to 0.4 eV and the anion's p down by up to 0.6 in the five where those were compared, while another choice of orbitals often changes a share by 10 to 60% of itself."}, "notes": ["Our DFT code projects the states on free atoms' orbitals, made orthogonal by Löwdin's method, and our own script averages over energy, so counts and shares are approximate.", "A shell's centre is the mean energy of the middle 80% of its filled states, over all its element's atoms, and its marks are the means around their 10% and 90% points. Its count includes its share of the bonds, so a formally empty shell has one too.", "What a shell has below the lowest energy that is counted, as in the 2s bands of N, O and F, is left out, so its count can be short.", "Energies are from the valence-band top, and states are counted down to −12 eV. A shell may have gaps between its marks, so its centre is a mean and needn't be a level. Weight in a distant band can pull a mark far out, and the centre too.", "The U lowers the filled states of the shell that it acts on and raises the empty ones, so these figures depend on its size.", "The shares of the highest filled and the lowest empty state are means over any states that are degenerate with them. Those within 0.3 eV can differ, since a flatter band nearby can outweigh that state.", "The rest of the states lies in shells that aren't named, such as most elements' outer s, or in no orbital, as between the atoms. Most metals' empty p shells aren't projected on, so their neighbours' counts and shares take in part of that weight.", "The d shell of La is wide enough to take in part of the neighbours' states, so its weight in the filled states can be too high.", "The f shell of La is empty in the free atom, so its count is mixed in from other states, and its weight in the filled states depends much on the projection.", "r²SCAN puts the empty f levels of La too low, so their share of the lowest empty states can be too high.", "These states are calculated without spin–orbit coupling, which would split W 5d.", "The remaining notes are on the crystal's structure and ground state.", "The gap in r²SCAN+U may be too narrow, but a U on Mo or W can also open a gap in a crystal that is really a metal.", "The magnetic orders were compared without spin–orbit coupling, which is strong on W, and can change which is lowest.", "r²SCAN+U can choose the wrong magnetic order, or give one to a crystal that really has none.", "A U can give moments to a compound with one d electron that really has none, as it does the metal SrVO₃, and VO₂, whose ions really pair."], "caution": "The crystal's structure or ground state is in some doubt; see the notes after the results.", "values": {"filled_shells": {"La 5d": {"electrons_per_atom": 1.1, "centre_eV": -4.74, "lower_mark_eV": -6.3, "upper_mark_eV": -3.1}, "La 4f": {"electrons_per_atom": 0.2, "centre_eV": -3.68, "lower_mark_eV": -5.6, "upper_mark_eV": -1.8}, "W 5d": {"electrons_per_atom": 3.2, "centre_eV": -5.38, "lower_mark_eV": -6.6, "upper_mark_eV": -0.6}, "O 2p": {"electrons_per_atom": 4.9, "centre_eV": -4.16, "lower_mark_eV": -6.2, "upper_mark_eV": -2.7}}, "shares_within_0.3_eV_of_the_valence_band_top_percent": {"W 5d": 47, "O 2p": 41, "La 5d": 5, "La 4f": 4, "the rest": 3}, "shares_within_0.3_eV_of_the_conduction_band_bottom_percent": {"W 5d": 63, "O 2p": 21, "La 5d": 7, "La 4f": 6, "the rest": 3}, "shares_of_the_highest_filled_state_percent": {"W 5d": 48, "O 2p": 40, "La 5d": 6, "La 4f": 3, "the rest": 3}, "shares_of_the_lowest_empty_state_percent": {"W 5d": 62, "O 2p": 18, "La 5d": 8, "La 4f": 8, "the rest": 4}}, "structure": {"cell": {"a": 5.643, "b": 5.664, "c": 9.716, "beta": 125.35}, "sites": [["Li", "2a", 0, 0, 0], ["La", "4e", 0.2403, 0.0546, 0.7485], ["W", "2d", 0.5, 0, 0.5], ["O", "4e", 0.1705, 0.1884, 0.4583], ["O", "4e", 0.255, 0.718, 0.4472], ["O", "4e", 0.3488, 0.0158, 0.2586]], "relaxed_in": "r²SCAN+U (U = 3 eV on W)", "starting_structure": "a calculated one from the Alexandria database"}, "ground_state": {"method": "r²SCAN+U", "program": "our DFT code", "energy_above_hull_meV_per_atom": 26, "magnetic_order": "antiferromagnetic"}, "notes_on_the_results": {"notes": ["The remaining notes are on the crystal's structure and ground state.", "The lowest calculated mixture of competing phases rests on the fitted energy of W, with which that metal's compounds are usually off by 0.1 eV for each of its atoms, and seldom by over 0.3. Alloys and other metal-rich compounds of W are left out in r²SCAN+U, and one of them might lower the mixture.", "The electrons with a U may settle in several states, and this is the lowest that a search found in this cell."]}, "run_times": {"this_property": ["Our DFT code, r²SCAN+U single point with density of states (20 atoms, 100 k-points, 700-point k-mesh for the density of states, spin-polarised): 3.0 min on 16 vCPUs (Intel Xeon)."]}}